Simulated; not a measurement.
{"formula": "Pd2Cu", "space_group": "I4/mmm", "property": "plasma frequency and Fermi velocity", "method": {"name": "r²SCAN", "program": "The DFT code and BoltzTraP2 26.3.1", "known_error": "In our tests on 28 metals, its plasma frequencies missed the measured ones by 13% in the median and were mostly too high, most of all in the magnets Fe and FeSn, at 1.7 and 2.6 times the measured."}, "notes": ["BoltzTraP2 interpolated the bands from 2669 irreducible k-points. The sums over the Fermi surface are at 300 K, without spin–orbit coupling. The plasma frequency is Drude's, unscreened. All electrons are taken to have one mean free path λ, which isn't calculated. Correlations that make electrons heavier are left out."], "structure": {"cell": {"a": 2.733, "c": 11.094}, "sites": [["Pd", "4e", 0, 0, 0.3411], ["Cu", "2a", 0, 0, 0]], "relaxed_in": "r²SCAN", "starting_structure": "a calculated one from the Alexandria database"}, "values": {"plasma_frequency_eV": 6.26, "rms_fermi_velocity_1e5_m_per_s": 4.66, "resistivity_times_mean_free_path_1e-16_ohm_m2": 7.73, "lowest_plasma_frequency_eV": 5.7, "highest_plasma_frequency_eV": 6.53, "resistivity_times_mean_free_path_along_best_axis_1e-16_ohm_m2": 6.86, "resistivity_times_mean_free_path_along_worst_axis_1e-16_ohm_m2": 10.3}, "ground_state": {"method": "r²SCAN", "program": "dft", "energy_above_hull_meV_per_atom": 0, "magnetic_order": "none"}, "notes_on_the_results": {"notes": ["The plasma frequency is 6.53 eV in the ab plane and 5.70 along c, with a root mean square of 6.26.", "The resistivity times λ is 6.86 × 10⁻¹⁶ Ω m² in the ab plane and 10.3 along c, with a harmonic mean of 7.73."]}, "run_times": {"this_property": ["r²SCAN single point with band energies, 8 runs (3 atoms, 1,125 k-points): from 9 s (bands at 320 k-points) to 14 s (bands at 1,334 k-points) on 4 vCPUs, summing to 88 s.", "BoltzTraP2, band interpolation and Boltzmann transport, 4 runs (3 atoms, 7 bands): from 14 s (161 irreducible k-points) to 57 s (2,669 irreducible k-points) on 4 vCPUs (AMD EPYC), summing to 1.7 min.", "Together these used 13 vCPU-minutes."]}}